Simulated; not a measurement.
{"formula": "SrAu2F8", "space_group": "Pnnm", "property": "Mössbauer parameters", "of": {"nucleus": "197Au"}, "method": {"name": "r²SCAN", "program": "dft", "known_error": "Those of linear gold(I) were 11 to 38% too small, and those of square-planar gold(III) up to 1.9 mm/s off, most of all where the measured one is near zero."}, "notes": ["Spin–orbit coupling is left out, which can move the gradients at and beside Au. In our tests it moved some heavy elements' by next to nothing, and Bi's in Bi₂Se₃ by over half.", "The remaining notes are on the crystal's structure and ground state.", "In our tests on compounds of Rh, Ir, Pd, Pt or Au with oxygen or a halogen, the gap in r²SCAN was typically 30 to 50% narrower than HSE06's, which may itself be too wide.", "With spin–orbit coupling a gap in r²SCAN is usually too narrow, so it needn't be nearer the real one than the gap without."], "caution": "The crystal's structure or ground state is in some doubt; see the notes after the results.", "structure": {"cell": {"a": 5.497, "b": 11.499, "c": 5.823}, "sites": [["Sr", "2a", 0, 0, 0], ["Au", "4g", 0.1814, 0.3028, 0], ["F", "8h", 0.1622, 0.1799, 0.2258], ["F", "8h", 0.1985, 0.4219, 0.2327]], "relaxed_in": "r²SCAN", "starting_structure": "a guess, made by putting other elements into another crystal's structure, and relaxing or resizing it with learned potentials"}, "values": {"sites": {"Au": {"isomer_shift_mm_per_s": null, "quadrupole_splitting_mm_per_s": -2.01, "Vzz_1e21_V_per_m2": -18.8, "asymmetry": 0.23, "Vzz_axis": "at 88° to its shortest bond (to F)"}}}, "ground_state": {"method": "r²SCAN", "program": "dft", "energy_above_hull_meV_per_atom": 20, "magnetic_order": "none"}, "notes_on_the_results": {"notes": ["The parameters are for atoms at rest. Velocities are for the γ ray of 77.3 keV. The splitting has the sign of eQVzz, for the ground level's tabulated quadrupole moment Q of +547 mb (Stone, IAEA, INDC(NDS)-0833, 2021).", "At Au the isomer shift comes out as −0.50 mm/s.", "By Löwdin's projections in the DFT code, Au's d orbitals hold 8.81 electrons, and dxy + dx²−y² − (dxz + dyz)/2 − dz² is −0.90, with z along the axis of Vzz. These counts move charge from anions to cations, so they compare only between sites with like neighbours, and to about 0.03 electron. A positive imbalance makes Vzz more positive, but uneven p orbitals, which aren't counted, often outweigh it.", "The isomer shift is against a source in Pt, from the density at the nucleus by a straight line that is fitted to the measured shifts of 12 sites. It misses those by nearly a fifth of their range, so the shift isn't given as a value.", "The remaining notes are on the crystal's structure and ground state.", "The crystal's relaxation began in space group P2_1/c with 22 atoms in the primitive cell, and ended within 0.03 Å of the higher symmetry of space group Pnnm.", "The crystal lies 20 meV per atom above another structure of this formula, one built by analogy with a form of BaAu₂F₈, in space group I-4."]}, "run_times": {"this_property": ["r²SCAN single point with electric field gradients (22 atoms, 120 k-points): 56 s on 4 vCPUs (Intel Xeon).", "r²SCAN single point (22 atoms, 120 k-points): 17 s on 16 vCPUs (AMD EPYC).", "Together these used 8.3 vCPU-minutes."]}}